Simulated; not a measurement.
{"fragment": "SiF2", "formula": "SiF2", "face": "CsCl-type RuSi(110)", "about": "Part of a network of reactions for the thermal atomic layer deposition of RuSi on itself. The slab was cut from the crystal at rev-vdW-DF2's lattice (a = 2.931 Å), and is 6.3 Å thick, with its lowest 50% of atoms held and Ru and Si outermost. In rev-vdW-DF2 it had the lowest surface energy of 8 endings of 5 low-index faces that aren't polar, each in its smallest cell, at chemical potentials midway between those of the film's equilibria with its two neighbouring solids. In rev-vdW-DF2's tests of this slab with Cl, CO and an adatom, a finer k-mesh than the energies' moved an energy of adsorption by up to 0.03 eV (1.5%), a wider cell (where the site was the same) by 0.02 eV (1.1%), and more held layers by 0.04 eV (2.2%), where the percentages are of those energies' mean size. The film is taken to be this form of the crystal, though it may grow in another, or be amorphous.", "method": "Plane-wave PAW DFT. rev-vdW-DF2 made the structures and vibrations, from starts that learned potentials proposed, and r²SCAN+rVV10, optB88-vdW and RPBE are single points on those structures. optB88-vdW is close kin to rev-vdW-DF2, so their agreement shows little, and RPBE has no dispersion, so it binds large fragments too weakly. A star marks what is adsorbed. Each fragment is alone in its cell on a clean face, where a film that grows is crowded and rough. Energies are electronic, with no zero-point energy unless they say so. The slab is Ru32Si32, with its lowest 32 atoms held, in a cell of 0.97 nm² by 22.5 Å, with a dipole correction. Its k-mesh is 2×2 shifted for structures and 3×3 for energies, which are extrapolated from a Gaussian smearing of 0.2 eV. Each energy had a search for lower electronic states. rev-vdW-DF2's also tested for a magnet, and the other methods have spin only where it found one. Free molecules and solids were relaxed in rev-vdW-DF2 too, in cells and meshes of their own, and each method has one cutoff for them and the slab. Atoms count as bonded within 1.22 times the sum of their covalent radii plus 0.1 Å, and hollows of different stacking aren't told apart. Wavenumbers are with the slab held still, so by the reduced mass the stretch of a bond to one of its atoms is too low, by up to about half where that atom is much the lighter.", "search": "The learned potential PET-MAD relaxed 112 starts, which were made by docking it at random sites. It then tried 64 changes to the lowest. Another learned potential relaxed 144 more starts. DFT relaxed 3 of the proposed structures.", "known_errors": ["Against 9 binding energies of H, O and small molecules on Ru, Rh and Ir, derived from measurements, the mean absolute error was 0.33 eV (29% of the mean size) in rev-vdW-DF2, 0.49 (43%) in r²SCAN+rVV10, 0.33 (29%) in optB88-vdW and 0.29 (25%) in RPBE. In rev-vdW-DF2, all of them were too strong. RPBE's error is mostly that of NH₃ and two alkanes, which it binds too weakly or not at all. In rev-vdW-DF2, 7 differences between them of over 0.2 eV (0.61 on average) were 25% off, and 100% had the right sign. So rev-vdW-DF2 missed our pass mark (0.2 eV and 25%, with differences under 50% off and 85% right in sign). Trends between faces are barely tested. No measured case had a halogen, a precursor or a large ligand, or was on Mo or a compound.", "A random 75 early fragments were searched again, about three times as hard and from another seed. In rev-vdW-DF2 that found a state over 0.1 eV lower (3% of a mean formation energy) in 6 of them, by at most 0.8 eV. The larger ones among them had had about 50 to 65 starts on PET-MAD, where later ones have 112."], "adsorption_energy_eV": {"reaction": "SiF2(g) → SiF2*", "rev-vdW-DF2": -2.34, "r²SCAN+rVV10": -2.74, "optB88-vdW": -2.26, "RPBE": -1.84, "range": "0.90 eV, 39% of their mean size (0.48 eV without RPBE)", "signs": "agree"}, "formation_energy_eV": {"reaction": "2 HF(g) + SiH4(g) → SiF2* + 3 H2(g)", "rev-vdW-DF2": -3.43, "r²SCAN+rVV10": -3.59, "optB88-vdW": -3.46, "RPBE": -2.73, "range": "0.86 eV, 26% of their mean size (0.16 eV without RPBE)", "signs": "agree"}, "desorption": {"about": "Whole, by detailed balance with an ideal gas, assuming that every collision sticks with no barrier, on 15 sites a nm². It may react sooner. The adsorbate's atoms vibrate harmonically on a rigid slab, with imaginary modes and those under 50 cm⁻¹ raised to that, which understates the entropy of what is loosely bound.", "°C": [200, 300, 400], "rev-vdW-DF2_zero_point_change_on_adsorbing_eV": 0.06, "free_energy_of_adsorption_at_10_Pa_eV": {"rev-vdW-DF2": [-1.04, -0.79, -0.54], "r²SCAN+rVV10": [-1.44, -1.19, -0.94], "optB88-vdW": [-0.97, -0.71, -0.46], "RPBE": [-0.54, -0.29, -0.04]}, "log10_rate_constant_per_s": {"rev-vdW-DF2": [-7.1, -3.0, -0.1], "r²SCAN+rVV10": [-11.3, -6.5, -3.1], "optB88-vdW": [-6.3, -2.3, 0.4], "RPBE": [-1.8, 1.4, 3.6], "range": [9.5, 7.9, 6.7], "range_without_RPBE": [5.0, 4.2, 3.5]}}, "in_rev-vdW-DF2": {"bonded": "Si to 2 Ru and 2 Si", "bonds_to_the_slab_Å": {"Si2–Ru(s)": [2.42, 2.42], "Si2–Si(s)": [2.91, 2.91]}, "own_bonds_Å": {"F1–Si2": 1.61, "Si2–F3": 1.61}, "bader_charge_e": 0.18, "bader_charges_e": {"F1": -0.86, "Si2": 1.9, "F3": -0.86}, "work_function_eV": {"clean": 5.14, "with_it": 5.64}, "d_band_centre_of_the_bonded_atoms_when_clean_eV": -1.33, "largest_move_of_a_slab_atom_Å": 0.12, "wavenumbers_cm-1": "63 91 103 171 199 215 365 811 837", "poses_and_their_eV_above_it_on_the_structures_mesh": [["Si to 2 Ru and 2 Si", 0.0], ["Si to 1 Ru", 0.35]], "structure_Å": "F1 0.00 0.00 2.90; Si2 -1.02 0.72 1.87; F3 -2.03 1.44 2.90; Si(s) -2.77 1.96 -0.09; Si(s) 0.74 -0.52 -0.09; Ru(s) -1.85 -0.46 -0.06; Ru(s) -0.18 1.90 -0.06"}, "run_times": ["a search for a fragment's poses with the learned potential PET-MAD (67 atoms): 261 s on 16 vCPUs (Intel Xeon).", "relaxations with a learned potential, and not DFT (67 atoms): 19 s on one shared H100.", "rev-vdW-DF2 relaxation of a slab, 4 runs (64 to 67 atoms): 22 to 118 s each on 16 vCPUs (AMD EPYC).", "rev-vdW-DF2 single point on a slab, with a search for lower electronic states, 3 runs (64 to 67 atoms): 13 to 154 s each on 16 vCPUs (AMD EPYC).", "r²SCAN+rVV10 single point on a slab, with a search for lower electronic states, 2 runs (64 to 67 atoms): 57 to 290 s each on 16 vCPUs (AMD EPYC, Intel Xeon).", "optB88-vdW single point on a slab, with a search for lower electronic states, 2 runs (64 to 67 atoms): 25 to 38 s each on 16 vCPUs (AMD EPYC).", "RPBE single point on a slab, with a search for lower electronic states, 2 runs (64 to 67 atoms): 15 to 20 s each on 16 vCPUs (AMD EPYC).", "rev-vdW-DF2 force constants of an adsorbate by finite differences in the DFT code (67 atoms): 182 s on 16 vCPUs (AMD EPYC)."]}